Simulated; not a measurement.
{"formula": "La2Ni3Ga4Al", "space_group": "P-4m2", "property": "relaxed structure and formation energy", "method": {"name": "r²SCAN", "program": "dft", "known_error": "On alloys and other crystals with few anions or none in our tests, it missed measured formation enthalpies by 0.05 eV per atom and volumes by 1.5% on average. Its competing phases and elements may have used any of our builds. Put on one zero, their energies agreed within 0.13 meV per atom in nine of ten, but about one magnetic run in fifty ended in another state."}, "notes": ["A learned potential took the relaxation's first steps, and DFT finished it. No distortion of lower symmetry was looked for, except any that an order of spins or orbitals brings, so the crystal may be unstable against one.", "The hull is built from a list of measured and predicted phases of these elements, in the same method. Most of those were relaxed by a learned potential and then loosely by DFT, which in a few left the potential's cell as it was.", "In our tests the cohesive energies of 22 transition metals missed by 0.4 eV per atom on average, and a compound carries its elements' errors in proportion.", "The states at the Fermi level are averaged over about 0.1 eV.", "A label such as Ni1 counts that element's sites, in the structure's order.", "Our list of phases has no other structure of this formula, so none was compared."], "values": {"formation_energy_eV_per_atom": -0.586, "energy_above_hull_meV_per_atom": 87, "cohesive_energy_eV_per_atom": 4.26, "band_gap_eV": 0.0, "states_at_fermi_level_per_eV_per_atom": 0.64, "unenhanced_sommerfeld_coefficient_mJ_per_K2_per_mol_of_atoms": 1.51, "density_g_per_cm3": 7.0, "volume_Å3_per_atom": 18.03, "magnetic_order": "none", "dimensions_of_bonding": 3, "is_polar": false, "nearest_neighbours_Å": {"Ni–Ga": 2.44, "Ga–Al": 2.55, "La–Ni": 3.19}, "neighbours": {"La": "6 Ni (4 at 3.19 and 2 at 3.40 Å), 8 Ga (4 at 3.19 and 4 at 3.25 Å) and 2 Al at 3.40 Å", "Ni1": "4 Ga at 2.55 Å, 4 Al at 2.95 Å and 4 La at 3.40 Å [distorted cuboctahedron]", "Ni2": "5 Ga (1 at 2.44 and 4 at 2.45 Å) and 4 La at 3.19 Å", "Ga1 and Ga2": "4 Ni at 2.45 Å, 4 Ga at 2.95 Å and 4 La at 3.25 Å [distorted cuboctahedron]", "Ga3": "3 Ni (1 at 2.44 and 2 at 2.55 Å), 2 Al at 2.55 Å and 4 La at 3.19 Å", "Al": "4 Ga at 2.55 Å, 4 Ni at 2.95 Å and 4 La at 3.40 Å [distorted cuboctahedron]"}, "shortest_distances_of_other_pairs_Å": {"Ni–Ni": 3.91}, "lowest_mixture_of_other_formulas": [{"formula": "LaNiGa2", "space_group": "Cmmm", "share_of_atoms": 0.8, "formation_energy_eV_per_atom": -0.672, "structure_is_from": "the Materials Project"}, {"formula": "NiAl", "space_group": "Pm-3m", "share_of_atoms": 0.2, "formation_energy_eV_per_atom": -0.676, "structure_is_from": "the Materials Project"}], "energy_above_that_mixture_meV_per_atom": 87}, "structure": {"cell": {"a": 4.172, "c": 10.358}, "sites": [["La", "2g", 0, 0.5, 0.2588], ["Ni", "1a", 0, 0, 0], ["Ni", "2g", 0, 0.5, 0.6237], ["Ga", "1c", 0.5, 0.5, 0.5], ["Ga", "1d", 0, 0, 0.5], ["Ga", "2g", 0, 0.5, 0.8591], ["Al", "1b", 0.5, 0.5, 0]], "relaxed_in": "r²SCAN", "before_relaxation": {"source": "a calculated one from the Alexandria database", "space_group": "P-4m2", "cell": {"a": 4.204, "c": 10.386}, "sites": [["La", "2g", 0, 0.5, 0.2579], ["Ni", "1a", 0, 0, 0], ["Ni", "2g", 0, 0.5, 0.6246], ["Ga", "1c", 0.5, 0.5, 0.5], ["Ga", "1d", 0, 0, 0.5], ["Ga", "2g", 0, 0.5, 0.8585], ["Al", "1b", 0.5, 0.5, 0]]}}, "notes_on_the_results": {"notes": ["The formation energy is relative to double hcp La, ferromagnetic fcc Ni, α-Ga and fcc Al.", "No lower state came from starting with parallel or opposed spins."]}, "run_times": {"relaxation_and_ground_state": ["The learned potential PET-OMat, first guess at the structure, which DFT may not use (10 atoms): 12 s on 4 vCPUs (AMD EPYC).", "r²SCAN single point, 8 runs (10 atoms): from 8 s (196 k-points, light settings) to 57 s (64 k-points, spin-polarised) on 4 vCPUs, summing to 3.9 min.", "r²SCAN single point, 3 runs (20 atoms, spin-polarised, light settings): from 16 s (98 k-points) to 25 s (128 k-points) on 16 vCPUs (AMD EPYC), summing to 59 s.", "r²SCAN relaxation (10 atoms, 200 k-points, 5 steps): 72 s on 4 vCPUs (Intel Xeon).", "r²SCAN single point with band energies (10 atoms, 256 k-points, bands at 126 k-points): 14 s on 16 vCPUs (Intel Xeon).", "Together these used 40 vCPU-minutes."]}}